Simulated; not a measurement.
{"property": "hyperfine couplings of a paramagnetic defect, as ESR and ENDOR would see them", "host": "bixbyite In₂O₃", "formula": "In2O3", "defect": "Ga on a site of In next to Zn on a site of In", "symbol": "Ga_In–Zn_In", "charge": 0, "spin_S": "1/2", "lies_on": "site 1 of In's 2 kinds (6 O at a mean 2.18 Å in the crystal) and site 2 of In's 2 kinds (6 O at a mean 2.19 Å in the crystal)", "method": "Every coupling is calculated by DFT, and not measured, in the plane-wave PAW program VASP 6.6.1 (a patched build), with the tensors as in Szász, Hornos, Marsman and Gali (Phys. Rev. B 88, 075202). Each is under its method's name: the screened hybrid HSE06; DD-PBE0, an unscreened hybrid with a share of 1/ε∞ = 0.232 of exact exchange (with ε∞ from r²SCAN in our DFT code); the meta-GGA r²SCAN; or the GGA PBEsol. With less exact exchange a trapped carrier tends to spread further. The cell has 160 sites, on r²SCAN's lattice from our DFT code, with the Γ point alone, a cutoff of 405 eV and the PAW files Ga_d_GW, In_d, O and Zn_GW. The starting structure and the spin came from an earlier search over sites, shapes and spins, in r²SCAN and HSE06 in our DFT code. HSE06 relaxed it at that spin, aiming at forces under 0.05 eV/Å. Each method was then made self-consistent at that one structure and spin, from HSE06's orbitals. The contact term includes VASP's perturbative term for the core's polarisation at O, which VASP finds with a GGA's potential in every method. It leaves out the frozen core's polarisation at Ga, In and Zn. The calculation is scalar-relativistic, with no spin–orbit coupling, and so has no g shift and no orbital term. It has no vibrations either. Nuclear spins, moments and abundances are from EasySpin's table, after Stone (IAEA INDC(NDS)-0658 and 0650). For Zn the quadrupole moment is from Stone's later table (INDC(NDS)-0833).", "lab_check": "For nuclei other than transition-metal guests' own, the method passed its check against 73 measured couplings of 45 centres: HSE06's median error in a coupling's size was 7%, with 65 within 30%. DD-PBE0's was 7%, r²SCAN's 10% and PBEsol's 19%. HSE06's median error in 16 measured quadrupole couplings' sizes was 8%, and 58 of 71 centres had the point group of their source's model. Signs weren't checked, and many of the measured values were read from abstracts or from others' tables. Another 8 measured centres have no finished calculation.", "known_error": "In tests in HSE06 on a few centres, the largest coupling of the atom with the most spin changed by up to 7% in a cell twice as large (5 centres, in SiC, AlN, Si₃N₄ and HfO₂), by up to 3% with a higher cutoff and finer grids (9 centres), and by under 1% when relaxed further (10). In the first two of those tests, weaker couplings changed by up to 11% and 6%. All of those were at the Γ point. For five more centres in smaller cells of InGaZnO₄, In₂O₃ and ZnO, three of them at a mean-value point, the higher cutoff and finer grids changed none by over 4%. In narrower gaps the spin reaches further, and the errors are larger: for Se⁺ in Si, in PBEsol, 512 sites on a mesh changed the nearest Si's coupling by about 20%, and a weaker one by over a factor of two. Each PAW file was tested on a few small radicals or free ions, against all-electron X2C in PySCF in the same functional, with the coupling's operator by our own code. Each isotope below has VASP's error in a for the worst test with s-like spin, and for the worst with pure p or d spin, whose a comes from polarisation alone, where there was such a test. Those errors are percentages of the all-electron HSE06 value, and a positive one lies on the side away from zero. With p or d spin, much of r²SCAN's and PBEsol's difference from HSE06 in a is this error in the core's treatment, so b and the atoms' spins compare the functionals more fairly. The field gradients weren't tested in that way. Quadrupole couplings of B, Zn, Ga, Ge and In may be somewhat off. Searching 61 defects again, with three times the random moves, found a lower state at 7 of their 183 stable charges (4%).", "definitions": "Couplings are for H = S·A·I, with the state's whole spin S, and include the sign of the isotope's magnetic moment. The isotropic part a is the contact term. The axial part b is half of the dipolar principal value of largest size, so an axial tensor has a + 2b along its axis and a − b across it. At g = 2, 28.0 MHz splits a line by 1 mT. Vzz is the electric field gradient's principal value of largest size, and η is |Vxx − Vyy|/|Vzz|. In the methods other than HSE06, b and Vzz are from the principal values whose axes lie nearest to HSE06's. An atom's spin is the net spin, in electrons, of all the space that is nearer to it than to any other atom, so a vacancy's is shared among its neighbours. The parts by angular momentum are those within its PAW sphere, which misses much of a diffuse orbital and can take in some of a neighbour's. Places are in Å from the defect's middle. They and the axes are in the Cartesian frame of the primitive cell below. A small v is a vacancy.", "notes": ["The search met a lower state, at this charge or another, in which the host had rearranged further or another defect had formed. That state wasn't taken as a start."], "structure_in_HSE06": {"in_words": "One Ga lies on a 6-fold site of In, with 6 O at 1.97 to 2.12 Å. One Zn lies on a 6-fold site of In, with 5 O at 2.00 to 2.30 Å. Those two atoms are 3.57 Å apart.", "atoms_as_element_x_y_z_spin": ["Ga -1.16 0.00 1.35 -0.01", "Zn 1.16 0.00 -1.35 0.00", "O 0.17 1.10 0.41 0.05", "O -2.03 1.27 2.59 0.00", "O 2.62 0.90 -2.39 0.00", "O 2.46 -1.04 -0.16 0.02", "O -2.47 -1.36 2.16 0.01", "O -2.46 0.78 -0.04 0.00", "O 0.16 -0.95 2.62 0.00", "O -0.44 -1.55 0.09 0.84", "O -0.13 1.32 -2.43 0.00", "O 0.29 -1.43 -2.72 0.02"]}, "spin_on_all_atoms_by_element": {"HSE06": {"Ga": -0.01, "In": -0.02, "O": 1.02, "Zn": 0.0}, "DD-PBE0": {"Ga": -0.01, "In": -0.02, "O": 1.02, "Zn": 0.0}, "r²SCAN": {"Ga": -0.01, "In": -0.02, "O": 1.02, "Zn": 0.01}, "PBEsol": {"Ga": -0.01, "In": -0.01, "O": 1.0, "Zn": 0.02}}, "isotopes": {"⁶⁹Ga": {"I": "3/2", "γ/2π_MHz/T": 10.248, "Q_barn": 0.171, "natural_abundance_percent": 60.108, "tests_on_radicals": {"with s-like spin": {"all_electron_a_in_HSE06_MHz": 1783, "VASP's_error_percent": {"HSE06": -1, "r²SCAN": -3, "PBEsol": 0}}, "with pure p spin": {"all_electron_a_in_HSE06_MHz": -310, "VASP's_error_percent": {"HSE06": 22, "r²SCAN": 31, "PBEsol": 5}}, "VASP's_error_in_b_in_HSE06_percent": -2}}, "⁶⁷Zn": {"I": "5/2", "γ/2π_MHz/T": 2.669, "Q_barn": 0.122, "natural_abundance_percent": 4.1, "tests_on_radicals": {"with s-like spin": {"all_electron_a_in_HSE06_MHz": 577, "VASP's_error_percent": {"HSE06": -2, "r²SCAN": -1, "PBEsol": 0}}, "VASP's_error_in_b_in_HSE06_percent": 3}}, "¹⁷O": {"I": "5/2", "γ/2π_MHz/T": -5.774, "Q_barn": -0.0256, "natural_abundance_percent": 0.038, "tests_on_radicals": {"with s-like spin": {"all_electron_a_in_HSE06_MHz": -275, "VASP's_error_percent": {"HSE06": 3, "r²SCAN": 15, "PBEsol": 6}}, "with pure p spin": {"all_electron_a_in_HSE06_MHz": -58.8, "VASP's_error_percent": {"HSE06": 5, "r²SCAN": 69, "PBEsol": 19}}, "VASP's_error_in_b_in_HSE06_percent": 2}}, "¹¹⁵In": {"I": "9/2", "γ/2π_MHz/T": 9.386, "Q_barn": 0.77, "natural_abundance_percent": 95.71, "tests_on_radicals": {"with s-like spin": {"all_electron_a_in_HSE06_MHz": 3007, "VASP's_error_percent": {"HSE06": -3, "r²SCAN": 0, "PBEsol": 1}}, "with pure p spin": {"all_electron_a_in_HSE06_MHz": -489, "VASP's_error_percent": {"HSE06": -3, "r²SCAN": 2, "PBEsol": -2}}, "VASP's_error_in_b_in_HSE06_percent": 0}}}, "about_the_shells": "No symmetry was imposed on the runs. The approximate point group has those of the crystal's operations that keep the nearby atoms within 0.07 Å (0.2 Å in a flexible network, if its bonds match), and the main spins and their couplings within 15%, in HSE06 or on a mesh if one was run. Spins and tensors are averaged over it, since the supercell and its k-point often have less symmetry than the defect. Where they split like nuclei by more than that, the group found is too low. A shell is the nuclei of one element that lie about as far from the defect's middle and whose principal values match within about 5% of the largest, by symmetry or by chance. Its values are their mean, and its place, neighbours and axis are those of one of them. Only the defect's own atoms, those with the most spin and the most strongly coupled are given, and none that lies nearly as close to the defect's image in the next cell. The values are for one frozen structure, whose spin can be gathered on fewer atoms than ESR finds. A real centre that hops or tunnels between like distortions shows their average, and one on another of the host's sites may differ.", "approximate_point_group": "C1", "shells": [{"nucleus": "⁶⁹Ga", "count": 1, "role": "the defect's own", "place_Å": "-1.16 0.00 1.35", "from_the_nearest_atom_with_the_most_spin_Å": 2.12, "neighbours": "6 O at 1.97 to 2.12 Å", "spin_on_each_atom": {"HSE06": -0.007, "DD-PBE0": -0.007, "r²SCAN": -0.008, "PBEsol": -0.006}, "spin_in_its_sphere_in_HSE06": {"s": -0.003, "p": -0.005, "d": -0.001}, "isotropic_a_MHz": {"HSE06": -43.2, "DD-PBE0": -42.9, "r²SCAN": -43.9, "PBEsol": -45.7}, "axial_b_MHz": {"HSE06": 0.69, "DD-PBE0": 0.68, "r²SCAN": 0.78, "PBEsol": 0.45}, "principal_values_in_HSE06_MHz": [-44.3, -43.5, -41.8], "axis_of_b_in_HSE06": "0.72 -0.39 0.57", "quadrupole_coupling_eQVzz/h_MHz": {"HSE06": 15.6, "DD-PBE0": 15.5, "r²SCAN": 14.5, "PBEsol": 14.0}, "η_in_HSE06": 0.85}, {"nucleus": "⁶⁷Zn", "count": 1, "role": "the defect's own", "place_Å": "1.16 0.00 -1.35", "from_the_nearest_atom_with_the_most_spin_Å": 2.66, "neighbours": "5 O at 2.00 to 2.30 Å", "spin_on_each_atom": {"HSE06": 0.001, "DD-PBE0": 0.001, "r²SCAN": 0.009, "PBEsol": 0.021}, "spin_in_its_sphere_in_HSE06": {"s": -0.004, "p": -0.004, "d": 0.01}, "isotropic_a_MHz": {"HSE06": -16.7, "DD-PBE0": -16.7, "r²SCAN": -18.6, "PBEsol": -13.3}, "axial_b_MHz": {"HSE06": 1.14, "DD-PBE0": 1.18, "r²SCAN": 2.09, "PBEsol": 3.07}, "principal_values_in_HSE06_MHz": [-18.1, -17.6, -14.5], "axis_of_b_in_HSE06": "0.68 0.58 -0.45", "quadrupole_coupling_eQVzz/h_MHz": {"HSE06": -13.9, "DD-PBE0": -14.0, "r²SCAN": -14.2, "PBEsol": -14.1}, "η_in_HSE06": 0.78}, {"nucleus": "¹⁷O", "count": 1, "role": "the one with the most spin in HSE06", "place_Å": "-0.44 -1.55 0.09", "neighbours": "1 Ga at 2.12 Å and 2 In at 2.21 to 2.31 Å", "spin_on_each_atom": {"HSE06": 0.845, "DD-PBE0": 0.837, "r²SCAN": 0.738, "PBEsol": 0.586}, "spin_in_its_sphere_in_HSE06": {"s": 0.012, "p": 0.681}, "isotropic_a_MHz": {"HSE06": -48.7, "DD-PBE0": -47.0, "r²SCAN": -91.1, "PBEsol": -24.4}, "core's_part_of_a_in_HSE06_MHz": 109, "axial_b_MHz": {"HSE06": -125, "DD-PBE0": -124, "r²SCAN": -111, "PBEsol": -85.8}, "principal_values_in_HSE06_MHz": [-299, 76.7, 76.0], "axis_of_b_in_HSE06": "0.57 0.69 -0.45", "quadrupole_coupling_eQVzz/h_MHz": {"HSE06": -13.3, "DD-PBE0": -13.2, "r²SCAN": -11.1, "PBEsol": -7.47}, "η_in_HSE06": 0.11}, {"nucleus": "¹¹⁵In", "count": 1, "place_Å": "-1.16 -2.63 -1.69", "from_the_nearest_atom_with_the_most_spin_Å": 2.21, "neighbours": "6 O at 2.13 to 2.21 Å", "spin_on_each_atom": {"HSE06": -0.008, "DD-PBE0": -0.008, "r²SCAN": -0.008, "PBEsol": -0.006}, "spin_in_its_sphere_in_HSE06": {"s": -0.004, "p": -0.006, "d": -0.001}, "isotropic_a_MHz": {"HSE06": -104, "DD-PBE0": -103, "r²SCAN": -107, "PBEsol": -101}, "axial_b_MHz": {"HSE06": -2.89, "DD-PBE0": -2.89, "r²SCAN": -3.08, "PBEsol": -2.29}, "principal_values_in_HSE06_MHz": [-110, -102, -99.9], "axis_of_b_in_HSE06": "0.09 0.16 0.98", "quadrupole_coupling_eQVzz/h_MHz": {"HSE06": -141, "DD-PBE0": -140, "r²SCAN": -128, "PBEsol": -122}, "η_in_HSE06": 0.22}, {"nucleus": "¹¹⁵In", "count": 1, "place_Å": "1.41 -2.24 1.29", "from_the_nearest_atom_with_the_most_spin_Å": 2.31, "neighbours": "6 O at 2.13 to 2.31 Å", "spin_on_each_atom": {"HSE06": -0.005, "DD-PBE0": -0.005, "r²SCAN": -0.005, "PBEsol": -0.004}, "spin_in_its_sphere_in_HSE06": {"s": -0.002, "p": -0.004, "d": -0.001}, "isotropic_a_MHz": {"HSE06": -49.0, "DD-PBE0": -48.1, "r²SCAN": -48.6, "PBEsol": -53.9}, "axial_b_MHz": {"HSE06": -2.32, "DD-PBE0": -2.28, "r²SCAN": -2.36, "PBEsol": -1.97}, "principal_values_in_HSE06_MHz": [-53.6, -47.6, -45.8], "axis_of_b_in_HSE06": "0.70 -0.22 0.68", "quadrupole_coupling_eQVzz/h_MHz": {"HSE06": 180, "DD-PBE0": 179, "r²SCAN": 162, "PBEsol": 149}, "η_in_HSE06": 0.79}, {"nucleus": "¹⁷O", "count": 1, "place_Å": "-2.07 -3.71 -0.08", "from_the_nearest_atom_with_the_most_spin_Å": 2.71, "neighbours": "4 In at 2.13 to 2.27 Å", "spin_on_each_atom": {"HSE06": 0.057, "DD-PBE0": 0.059, "r²SCAN": 0.08, "PBEsol": 0.097}, "spin_in_its_sphere_in_HSE06": {"s": 0.002, "p": 0.053}, "isotropic_a_MHz": {"HSE06": -8.37, "DD-PBE0": -8.06, "r²SCAN": -11.9, "PBEsol": -4.4}, "core's_part_of_a_in_HSE06_MHz": 8.88, "axial_b_MHz": {"HSE06": -10.5, "DD-PBE0": -10.9, "r²SCAN": -14.1, "PBEsol": -15.9}, "principal_values_in_HSE06_MHz": [-29.4, 2.34, 1.98], "axis_of_b_in_HSE06": "0.63 0.77 0.13", "quadrupole_coupling_eQVzz/h_MHz": {"HSE06": -1.28, "DD-PBE0": -1.28, "r²SCAN": -1.16, "PBEsol": -1.17}, "η_in_HSE06": 0.7}, {"nucleus": "¹¹⁵In", "count": 1, "place_Å": "-3.34 -5.17 -1.27", "from_the_nearest_atom_with_the_most_spin_Å": 4.83, "neighbours": "6 O at 2.13 to 2.27 Å", "spin_on_each_atom": {"HSE06": 0.0, "DD-PBE0": 0.0, "r²SCAN": 0.001, "PBEsol": 0.002}, "spin_in_its_sphere_in_HSE06": {"s": -0.001, "d": 0.001}, "isotropic_a_MHz": {"HSE06": -27.4, "DD-PBE0": -27.7, "r²SCAN": -41.5, "PBEsol": -43.5}, "axial_b_MHz": {"HSE06": 1.15, "DD-PBE0": 1.22, "r²SCAN": 1.62, "PBEsol": 2.21}, "principal_values_in_HSE06_MHz": [-28.6, -28.5, -25.1], "axis_of_b_in_HSE06": "0.61 0.60 0.51", "quadrupole_coupling_eQVzz/h_MHz": {"HSE06": 99.4, "DD-PBE0": 99.2, "r²SCAN": 94.6, "PBEsol": 95.0}, "η_in_HSE06": 0.95}, {"nucleus": "¹⁷O", "count": 1, "place_Å": "0.17 1.10 0.41", "from_the_nearest_atom_with_the_most_spin_Å": 2.74, "neighbours": "1 Ga at 1.97 Å and 2 In at 2.20 to 2.23 Å", "spin_on_each_atom": {"HSE06": 0.052, "DD-PBE0": 0.054, "r²SCAN": 0.068, "PBEsol": 0.075}, "spin_in_its_sphere_in_HSE06": {"s": 0.001, "p": 0.048}, "isotropic_a_MHz": {"HSE06": -8.01, "DD-PBE0": -7.68, "r²SCAN": -9.52, "PBEsol": -2.48}, "core's_part_of_a_in_HSE06_MHz": 7.83, "axial_b_MHz": {"HSE06": -9.27, "DD-PBE0": -9.52, "r²SCAN": -11.5, "PBEsol": -11.8}, "principal_values_in_HSE06_MHz": [-26.6, 1.28, 1.23], "axis_of_b_in_HSE06": "-0.06 0.95 0.31", "quadrupole_coupling_eQVzz/h_MHz": {"HSE06": -2.55, "DD-PBE0": -2.54, "r²SCAN": -2.43, "PBEsol": -2.38}, "η_in_HSE06": 0.8}], "agreement_between_methods": {"about": "Each is against HSE06. The overlap is 1 − Σ|s − s′|/Σ(|s| + |s′|) over all atoms, and is 1 where their spins are the same. The counts and the mean are over the shells above that have a principal value of 5 MHz or more in HSE06, and the mean is of the changes' sizes, in the principal value whose axis lies nearest to that of HSE06's largest. DD-PBE0 has nearly HSE06's share of exact exchange in this host, so their agreement is little test.", "DD-PBE0": {"overlap_of_the_atoms'_spins": 0.99, "shells_with_the_same_sign_of_a": "8 of 8", "same_strongest_shell": true, "mean_change_in_the_largest_principal_value_percent": 1}, "r²SCAN": {"overlap_of_the_atoms'_spins": 0.9, "shells_with_the_same_sign_of_a": "8 of 8", "same_strongest_shell": true, "mean_change_in_the_largest_principal_value_percent": 17}, "PBEsol": {"overlap_of_the_atoms'_spins": 0.75, "shells_with_the_same_sign_of_a": "8 of 8", "same_strongest_shell": true, "mean_change_in_the_largest_principal_value_percent": 18}}, "host_crystal": {"space_group": "Ia-3", "primitive_cell_Å": ["5.0785 5.0785 5.0785", "5.0785 -5.0785 -5.0785", "-5.0785 5.0785 -5.0785"], "supercell_matrix": [[-1, 1, 0], [-1, -1, -2], [-1, -2, -1]], "nearest_image_Å": 14.4}, "run_times": ["a rough start in PBEsol or PBEsol+U, an HSE06 relaxation, and the couplings in HSE06 and then in the three other methods, in VASP (160 atoms): 6,701 s on 32 vCPUs (Intel Xeon)."]}